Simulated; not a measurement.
{"formula": "Ga2O3", "space_group": "R-3c", "property": "pair of antisites", "of": {"defect": "Ga and O on each other's sites", "ends_as": "another defect, in which an exchanged atom lies far from the site that it was given", "charge": 0}, "method": {"name": "r²SCAN supercell, relaxed in a fixed cell", "program": "dft", "known_error": "It wasn't checked against measurement; in seven tests a larger cell changed it by up to 0.34 eV, and may change it by more where the two atoms aren't neighbours or leave their sites."}, "notes": ["Two nearby atoms of unlike elements, from among Ga and O, were exchanged in a supercell of 80 atoms that repeats every 10.0 Å, and all atoms were relaxed in the fixed cell.", "Only the neutral defect was calculated, though in a crystal with a gap a charged one may cost less.", "The remaining notes are on the crystal's structure and ground state.", "The measured crystal that matches it was made under high pressure, and may be only metastable at normal pressure.", "A real form can lie above another if it is made at high pressure or temperature. DFT can also misrank two forms, as r²SCAN puts rutile above anatase, and hcp Co above bcc.", "The gap in r²SCAN is typically 20 to 30% too narrow, by our tests."], "caution": "Some of these results are doubtful; see the notes after them.", "values": {"energy_to_exchange_two_nearby_atoms_eV": 13.06}, "structure": {"cell": {"a": 4.984, "c": 13.443}, "sites": [["Ga", "12c", 0, 0, 0.1446], ["O", "18e", 0.3036, 0, 0.25]], "relaxed_in": "r²SCAN", "starting_structure": "a measured one from the Crystallography Open Database"}, "ground_state": {"method": "r²SCAN", "program": "dft", "energy_above_hull_meV_per_atom": 18, "magnetic_order": "none"}, "notes_on_the_results": {"notes": ["The cheapest pair that stays exchanged is Ga–O (3.75 Å), whose exchange takes 13.06 eV.", "The exchanged O ends 1.4 Å and the exchanged Ga ends 1.6 Å from the site that it was given, so the energy is that of what the swap turns into, and not of a plain pair of antisites. The distances that shorten by 0.4 Å or more, to under 3.6 Å, are 1 Ga–O from 2.84 to 1.82 Å, 1 Ga–O from 3.32 to 1.92 Å, 1 Ga–O from 3.01 to 1.95 Å, 1 Ga–Ga from 3.52 to 2.55 Å, 1 O–O from 1.93 to 1.46 Å, 1 Ga–O from 2.84 to 2.16 Å and 13 more, which may include new bonds. Besides, 1 O and 1 Ga move by 1.4 to 1.6 Å.", "The crystal's gap in r²SCAN is 3.55 eV, and the swap leaves 2.0 electrons in it, about 0.7 eV above the valence band, and 4.0 electrons in it, about 1.5 eV above the valence band (from 1.1 to 1.6 eV in this cell), and 2.0 electrons in it, about 1.9 eV above the valence band. Further filled levels lie up to about 0.2 eV above the valence band.", "A learned potential (PET-OMat) gave DFT its first guess. It also pushed the atoms around this pair to look for other minima, and the lowest that it reached in that way went back in DFT. Ga–O (1.93 Å) and Ga–O (2.07 Å) don't count, since on relaxing one of the two atoms goes back to its own site. Ga–O (3.35 Å) and Ga–O (3.52 Å) don't count, since in that potential one of the two atoms goes back to its own site. The relaxation kept any symmetry that the pair has, which may be all that stops its atoms from going back.", "The remaining notes are on the crystal's structure and ground state.", "The crystal lies 18 meV per atom above another structure of this formula, a measured one (COD 2004987) in space group C2/m."]}, "run_times": {"this_property": ["The learned potential PET-OMat, relaxations of a supercell with an antisite pair, 2 runs (80 atoms): 69 s (2 defect positions) and 72 s (3 defect positions) on 16 vCPUs.", "r²SCAN relaxation in a fixed cell, 5 runs (80 atoms, 2×2×2 k-mesh): from 80 s (5 steps) to 7.1 min (16 steps) on 16 vCPUs (AMD EPYC), summing to 21 min.", "r²SCAN single point, 9 runs (80 atoms): from 41 s (25 k-points) to 2.7 min (2×2×2 k-mesh, spin-polarised) on 16 vCPUs (AMD EPYC), summing to 14 min.", "r²SCAN single point, 2 runs (10 atoms): 2 s (4×4×4 k-mesh) and 3 s (200 k-points) on 4 vCPUs (AMD EPYC).", "Together these used 10 vCPU-hours.", "Its runs, timed or not, include those on the perfect crystal."]}}